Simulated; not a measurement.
{"formula": "Ti2NiRh2CuAl2", "space_group": "P-4m2", "property": "plasma frequency and Fermi velocity", "method": {"name": "r²SCAN", "program": "The DFT code and BoltzTraP2 26.3.1", "known_error": "In our tests on 28 metals, its plasma frequencies missed the measured ones by 13% in the median and were mostly too high, most of all in the magnets Fe and FeSn, at 1.7 and 2.6 times the measured."}, "notes": ["BoltzTraP2 interpolated the bands from 2912 irreducible k-points. The sums over the Fermi surface are at 300 K, without spin–orbit coupling. The plasma frequency is Drude's, unscreened. All electrons are taken to have one mean free path λ, which isn't calculated. Correlations that make electrons heavier are left out.", "These are the figures of the magnetic order that is given, and can change much with that order."], "caution": "The crystal's structure or ground state is in some doubt; see the notes after the results.", "structure": {"cell": {"a": 4.251, "c": 6.027}, "sites": [["Ti", "2g", 0, 0.5, 0.2469], ["Ni", "1a", 0, 0, 0], ["Rh", "1b", 0.5, 0.5, 0], ["Rh", "1d", 0, 0, 0.5], ["Cu", "1c", 0.5, 0.5, 0.5], ["Al", "2g", 0, 0.5, 0.7506]], "relaxed_in": "r²SCAN", "starting_structure": "a calculated one from the Open Quantum Materials Database"}, "values": {"plasma_frequency_eV": 2.48, "rms_fermi_velocity_1e5_m_per_s": 2.86, "resistivity_times_mean_free_path_1e-16_ohm_m2": 23.9, "lowest_plasma_frequency_eV": 2.36, "highest_plasma_frequency_eV": 2.54, "resistivity_times_mean_free_path_along_best_axis_1e-16_ohm_m2": 23.5, "resistivity_times_mean_free_path_along_worst_axis_1e-16_ohm_m2": 24.7}, "ground_state": {"method": "r²SCAN", "program": "dft", "energy_above_hull_meV_per_atom": 45, "magnetic_order": "antiferromagnetic"}, "notes_on_the_results": {"notes": ["The plasma frequency is 2.54 eV in the ab plane and 2.36 along c, with a root mean square of 2.48. On their own k-mesh, these sums have 0.39 states per eV and atom at the Fermi level.", "The resistivity times λ is 23.5 × 10⁻¹⁶ Ω m² in the ab plane and 24.7 along c, with a harmonic mean of 23.9.", "The remaining notes are on the crystal's structure and ground state.", "Only some starts reach its moments, and DFT often gives such a metal moments that the real one lacks, so this one's may not be real."]}, "run_times": {"this_property": ["r²SCAN single point with band energies, 18 runs (16 atoms, 384 k-points, spin-polarised): from 40 s (bands at 64 k-points) to 2.4 min (bands at 416 k-points) on 16 vCPUs (AMD EPYC), summing to 29 min.", "BoltzTraP2, band interpolation and Boltzmann transport, 5 runs (16 atoms): from 4 s (14 bands, 64 irreducible k-points) to 77 s (16 bands, 2,912 irreducible k-points) on 4 vCPUs (AMD EPYC), summing to 1.9 min.", "Together these used 7.8 vCPU-hours."]}}